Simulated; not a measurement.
{"formula": "Cu2MnTe3", "space_group": "P2_1/m", "property": "one free layer's structure and bands, and the energy to peel it off the crystal", "method": {"name": "r²SCAN+rVV10", "program": "dft", "known_error": "Layers with moments or a Hubbard U are all but untested against measurement, and in our tests of r²SCAN+rVV10 on others its exfoliation energies lay within the wide scatter of measurements for three crystals and 35% under the one measurement for a fourth, and of gapless layers only graphene has been compared, whose work function it put 0.3 eV too low."}, "notes": ["The layer's values leave out spin–orbit coupling.", "The free layer keeps the order of spins that it has within the crystal, and no other was tried.", "r²SCAN can give a metal moments that the real one lacks, so the layer's may be false, and so may the bands that it has with them.", "The shortest contact between the crystal's layers is Te–Te.", "The layer was relaxed with about 14 Å of vacuum between its images, keeping its symmetry, and wasn't tested for distortions or unstable vibrations. Its cell is converged to about 0.3% by its stress, with any steps made between relaxations in fixed cells.", "The space group and the ground state are the bulk crystal's, as are the sizes of the errors in the later notes, though their warnings about the method hold for the layer too.", "The remaining notes are on the crystal's structure and ground state.", "r²SCAN+rVV10 can give a metal moments that are too large, or that the real one lacks, and can choose the wrong order."], "values": {"exfoliation_energy_meV_per_Å2": 22.3, "exfoliation_energy_meV_per_atom": 79, "layer_band_gap_eV": 0.0, "layer_states_at_fermi_level_per_eV_per_atom": 0.35, "layer_work_function_eV": 4.96, "layer_magnetic_order": "ferromagnetic", "layer_net_moment_μB_per_formula_unit": 3.56, "layer_thickness_between_outermost_nuclei_Å": 3.64, "layer_strain_when_freed_percent": {"least": -1.1, "greatest": -0.6}, "layer_spacing_in_the_crystal_Å": 6.66, "shortest_contact_between_layers_Å": 3.83}, "structure": {"free_layer": {"layer_group_in_its_standard_setting": "p2_1/m11", "cell": {"a": 3.744, "b": 11.092, "gamma": 90.0}, "columns": ["element", "x", "y", "height_Å", "moment_within_its_sphere_μB"], "atoms": [["Cu", 0.75, 0.9625, -0.762, -0.02], ["Cu", 0.75, 0.5832, -0.029, -0.02], ["Cu", 0.25, 0.4168, 0.029, -0.02], ["Cu", 0.25, 0.0375, 0.762, -0.02], ["Mn", 0.75, 0.211, -0.141, 3.86], ["Mn", 0.25, 0.789, 0.141, 3.86], ["Te", 0.75, 0.7511, -1.821, -0.09], ["Te", 0.25, 0.0964, -1.813, -0.09], ["Te", 0.75, 0.4072, -1.744, -0.06], ["Te", 0.25, 0.5928, 1.744, -0.06], ["Te", 0.75, 0.9035, 1.813, -0.09], ["Te", 0.25, 0.2489, 1.821, -0.09]], "relaxed_in": "r²SCAN+rVV10"}, "bulk_crystal": {"cell": {"a": 7.477, "b": 3.785, "c": 10.224, "beta": 103.55}, "sites": [["Cu", "2e", 0.0438, 0.25, 0.4275], ["Cu", "2e", 0.5875, 0.25, 0.0809], ["Mn", "2e", 0.2211, 0.25, 0.7048], ["Te", "2e", 0.5827, 0.25, 0.8266], ["Te", "2e", 0.7176, 0.25, 0.4862], ["Te", "2e", 0.9426, 0.25, 0.1676]], "relaxed_in": "r²SCAN+rVV10", "starting_structure": "a calculated one from the Alexandria database"}}, "ground_state": {"method": "r²SCAN+rVV10", "program": "dft", "energy_above_hull_meV_per_atom": 15, "magnetic_order": "ferromagnetic"}, "run_times": {"this_property": ["r²SCAN+rVV10 single point, 8 runs (12 atoms, 750 k-points, spin-polarised): 61 s to 2.4 min each on 16 vCPUs (AMD EPYC), summing to 12 min.", "r²SCAN+rVV10 single point (12 atoms, 75 k-points, spin-polarised, cell with vacuum): 48 s on 4 vCPUs (Intel Xeon 6975P-C).", "r²SCAN+rVV10 single point, 2 runs (12 atoms, 750 k-points, spin-polarised): 5 to 6 s each on one H100 GPU.", "r²SCAN+rVV10 relaxation in a fixed cell, 2 runs (12 atoms, 75 k-points, spin-polarised, cell with vacuum): 37 s (4 steps) and 46 s (5 steps) on 16 vCPUs (AMD EPYC).", "r²SCAN+rVV10 relaxation in a fixed cell, 2 runs (12 atoms, 75 k-points, spin-polarised, cell with vacuum, 4 steps): 4 to 5 s each on one H100 GPU.", "r²SCAN+rVV10 single point (12 atoms, 75 k-points, spin-polarised, cell with vacuum): 24 s on 16 vCPUs (AMD EPYC).", "r²SCAN+rVV10 single point with band energies (12 atoms, 75 k-points, bands at 118 k-points, spin-polarised, cell with vacuum): 53 s on 16 vCPUs (AMD EPYC).", "Together these used 3.9 vCPU-hours and 20 s of an H100."]}}